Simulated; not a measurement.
{"material": "amorphous SiO₂/largely crystalline HfO₂ with an oxide layer of Sn", "family": "dipole layers between amorphous silica and largely crystalline hafnia", "design": {"dopant": "Sn", "codopant": null, "share": 50}, "added_cations_1e14_per_cm2": {"Sn": 7.26}, "method": "Learned potentials made this structure. NEP89 quenched the two films, and PET-MAD relaxed them, and then, with every mass set to 25 u, melted the middle of the stack at 5000 K, held it at 3200 K for 4.5 ps, cooled it to 1400 K in 9 ps and then to 100 K, and relaxed it. r²SCAN at 500 eV (PAW, Γ point, dipole correction) then relaxed it for up to 12 steps, towards 0.12 eV/Å. Atoms tagged 0 stayed where the potentials put them, and those tagged 2 moved as one body. The undoped stacks' and crystalline oxides' values were calculated beforehand in the DFT code, with the same PAW files. A threshold shift is the vacuum step of a blank, which is the same stack with a layer of HfO₂, less this stack's.", "check_against_measurements": "This method missed its check: for six elements, differences between mean shifts were 0.32 V off, where 0.25 was allowed and predicting no change gives 0.44. That supports a large change's direction, and not its size. The other quantities are unchecked. No measured shift was compared for Sn.", "limits": "There is no silicon channel, gate metal or fixed charge, and the layer was put at the interface by hand. The potentials have no explicit long-range electrostatics. PET-MAD's energies favour large dipoles more than r²SCAN's do, so it probably exaggerates differences between layers. The slab's free faces can set its gap. The melt's height is fixed by an assumed volume for each oxide, which the added thickness mostly repeats.", "note": "This is one small glass. Its step scatters from glass to glass by 0.6 to 1.2 V, depending on the layer, so only the mean of many is a prediction. A state's shares are as the DFT code divides it among the atoms, and another division would give other shares.", "zero_of_the_shifts": "The blank only adds HfO₂ to HfO₂, which should shift nothing, yet its vacuum step lies 0.26 ± 0.05 V from that of the stack with no layer, for an unknown cause. So the zero of these shifts is unsure by about that much, and those from the blank were mostly more negative than the measured ones. This layer's mean shift is negative from the blank and positive from the stack with no layer, so the calculation doesn't show which way it moves a threshold.", "threshold_shift_of_all_cells_V": {"mean": -0.005, "standard_error": 0.066, "cells": 121, "mean_from_the_stack_with_no_layer": 0.246}, "r2SCAN": {"vacuum_step_hafnia_less_silica_eV": -1.726, "slab_gap_eV": 2.463, "highest_filled_state_shares": {"O": 0.94, "Si": 0.0, "Hf": 0.06, "Sn": 0.0}, "lowest_empty_state_shares": {"O": 0.59, "Si": 0.04, "Hf": 0.04, "Sn": 0.33}, "threshold_shift_V": -0.098, "largest_force_left_eV_per_angstrom": 0.066, "dopants": {"Sn": {"effective_coordination_number": 4.93, "oxygen_bond_angstrom": 2.023, "share_of_its_oxygens_on_Si": 0.53, "share_of_its_oxygens_on_Hf": 0.5}}, "Si_O_Si_bridges": 39, "oxygens_on_one_Si": 19, "O_O_bonds": 0}, "structure_from_the_learned_potentials": {"cell_angstrom": [10.5, 10.5, 29.0], "elements": "O Si O O O O O O Si Si O O O Si O O O Si O O Si O O O Si Si O Si Si Si Si O O O O O O Si Si O Si O Si O O O O O Si Si O O O Si O O O Si O O Si O Si O O Si Si O O O O O Hf O O O Hf O O O O O O O O O Hf O Hf O O O O O O O Hf O O O O O Hf O Hf O O O Hf O Hf Hf Hf O O O Hf O Hf Hf O O O Hf Hf O Hf O Hf O O Hf O O O Hf O Hf Hf Hf O Hf O O O Sn Sn Sn O O O O O O Sn O O Sn O O Sn O O Sn Sn O O O", "tags": "110000110001111101010001101100011000100010010101110001001001010101101000212111222211222212122122111221111212222212121111211221222122111112122111111111111111111111111111", "positions_angstrom": [[9.295, 9.96, 11.878], [1.719, 1.916, 9.53], [7.84, 9.416, 5.54], [8.157, 5.403, 7.329], [1.144, 0.239, 5.786], [3.814, 4.537, 5.527], [5.539, 8.779, 10.225], [7.907, 9.694, 10.005], [5.002, 1.686, 6.062], [2.759, 5.348, 6.49], [5.724, 2.92, 5.316], [4.774, 3.179, 12.219], [6.22, 1.0, 9.747], [4.089, 2.716, 13.597], [9.03, 5.604, 16.275], [5.524, 6.895, 12.343], [7.448, 3.324, 8.837], [10.163, 3.881, 10.68], [1.737, 1.59, 7.908], [2.182, 1.084, 15.611], [8.158, 5.497, 5.701], [0.932, 2.723, 5.588], [3.029, 6.828, 5.908], [9.317, 4.889, 9.724], [8.767, 8.47, 11.096], [9.995, 9.21, 8.592], [9.998, 8.374, 10.012], [9.082, 1.507, 15.334], [6.322, 9.556, 6.106], [4.019, 7.942, 6.524], [8.679, 4.283, 8.379], [5.429, 6.081, 9.844], [7.61, 7.329, 10.837], [1.177, 5.092, 6.388], [6.14, 9.698, 7.724], [0.122, 8.522, 5.543], [8.862, 0.613, 18.389], [4.744, 5.787, 8.386], [5.435, 4.437, 5.771], [9.903, 0.354, 8.642], [5.989, 7.282, 10.801], [5.652, 0.36, 5.445], [0.051, 3.935, 6.166], [3.034, 4.71, 11.084], [9.838, 3.474, 7.561], [5.159, 3.549, 9.704], [8.956, 8.503, 7.579], [1.076, 0.834, 10.551], [1.104, 0.346, 16.57], [6.086, 2.443, 8.961], [4.578, 7.365, 7.96], [5.369, 8.294, 5.692], [9.338, 4.465, 5.212], [6.156, 6.402, 13.782], [8.583, 6.984, 5.301], [2.973, 9.179, 6.433], [0.88, 3.297, 9.787], [1.333, 9.26, 6.39], [5.412, 1.902, 7.607], [3.182, 2.168, 10.18], [9.041, 8.372, 5.958], [6.833, 7.652, 14.634], [1.845, 1.586, 6.289], [4.786, 2.958, 15.035], [5.596, 4.886, 7.333], [3.982, 3.431, 10.804], [6.405, 9.897, 9.361], [3.397, 1.702, 5.879], [9.195, 7.828, 12.732], [3.217, 5.222, 8.072], [0.969, 8.95, 7.947], [6.674, 5.241, 5.072], [6.455, 7.76, 23.502], [10.102, 8.005, 15.142], [10.411, 6.021, 23.875], [9.745, 3.861, 18.015], [10.488, 7.96, 19.831], [2.628, 6.179, 16.311], [2.353, 9.517, 23.922], [5.158, 9.508, 23.871], [2.671, 4.262, 22.098], [10.452, 4.273, 21.912], [6.517, 9.695, 16.614], [9.173, 7.869, 18.33], [2.354, 6.011, 23.916], [7.927, 0.763, 22.111], [6.453, 0.76, 23.498], [7.599, 9.513, 23.928], [5.545, 8.078, 16.224], [10.458, 0.764, 21.915], [8.592, 0.62, 14.063], [10.403, 2.524, 23.866], [2.677, 0.762, 22.107], [3.883, 9.628, 20.298], [5.208, 7.754, 21.913], [7.93, 7.767, 22.117], [1.718, 7.526, 15.038], [1.78, 7.447, 19.032], [6.438, 2.321, 19.481], [5.201, 4.259, 21.906], [2.347, 2.516, 23.917], [1.255, 2.391, 20.032], [5.108, 0.76, 19.828], [9.25, 9.531, 20.337], [2.617, 2.648, 18.546], [10.46, 7.778, 21.922], [10.114, 0.282, 15.91], [7.924, 4.268, 22.105], [3.792, 6.011, 22.389], [7.594, 2.513, 23.917], [9.042, 6.017, 22.401], [1.204, 4.265, 23.495], [7.749, 9.388, 18.161], [5.207, 0.756, 21.91], [4.105, 7.906, 17.803], [5.156, 6.004, 23.867], [2.866, 9.314, 18.628], [6.475, 9.914, 19.456], [3.139, 6.119, 18.49], [8.074, 5.974, 18.339], [5.152, 2.512, 23.864], [1.806, 4.654, 19.004], [4.185, 4.302, 17.853], [1.209, 7.767, 23.505], [1.204, 0.766, 23.5], [4.14, 5.774, 20.133], [3.793, 9.512, 22.394], [7.599, 6.01, 23.926], [9.037, 2.517, 22.392], [6.97, 5.713, 19.97], [10.409, 9.525, 23.886], [3.788, 2.513, 22.387], [3.985, 2.651, 20.146], [9.683, 5.944, 20.015], [3.663, 0.778, 18.304], [8.034, 2.562, 18.255], [1.98, 3.585, 16.606], [6.449, 4.261, 23.494], [10.387, 0.77, 19.764], [9.046, 9.517, 22.406], [2.678, 7.765, 22.11], [5.598, 4.333, 19.678], [9.172, 2.599, 20.189], [2.369, 6.903, 13.311], [10.019, 2.781, 14.99], [8.986, 6.455, 14.402], [9.785, 9.54, 13.821], [2.997, 10.337, 14.362], [3.814, 1.152, 13.242], [5.021, 5.934, 14.912], [7.953, 1.979, 16.36], [2.795, 3.799, 13.867], [6.99, 4.274, 17.962], [1.161, 9.718, 19.68], [9.586, 0.849, 10.506], [1.656, 9.327, 16.807], [6.812, 7.312, 17.584], [0.122, 4.112, 19.888], [0.133, 4.724, 11.97], [3.742, 8.677, 15.071], [0.109, 4.267, 16.139], [1.026, 1.238, 17.923], [1.327, 9.396, 13.851], [1.894, 5.145, 12.654], [3.724, 4.491, 15.784], [9.189, 2.639, 11.137], [7.469, 5.44, 13.59], [0.505, 5.604, 14.562]]}, "structure_after_r2SCAN": {"cell_angstrom": [10.5, 10.5, 29.0], "elements": "O Si O O O O O O Si Si O O O Si O O O Si O O Si O O O Si Si O Si Si Si Si O O O O O O Si Si O Si O Si O O O O O Si Si O O O Si O O O Si O O Si O Si O O Si Si O O O O O Hf O O O Hf O O O O O O O O O Hf O Hf O O O O O O O Hf O O O O O Hf O Hf O O O Hf O Hf Hf Hf O O O Hf O Hf Hf O O O Hf Hf O Hf O Hf O O Hf O O O Hf O Hf Hf Hf O Hf O O O Sn Sn Sn O O O O O O Sn O O Sn O O Sn O O Sn Sn O O O", "tags": "110000110001111101010001101100011000100010010101110001001001010101101000212111222211222212122122111221111212222212121111211221222122111112122111111111111111111111111111", "positions_angstrom": [[9.298, 9.996, 11.799], [1.73, 1.941, 9.519], [7.84, 9.416, 5.54], [8.157, 5.403, 7.329], [1.144, 0.239, 5.786], [3.814, 4.537, 5.527], [5.505, 8.811, 10.211], [7.888, 9.684, 9.964], [5.002, 1.686, 6.062], [2.759, 5.348, 6.49], [5.724, 2.92, 5.316], [4.802, 3.291, 12.17], [6.222, 1.012, 9.747], [4.082, 2.807, 13.523], [8.94, 5.69, 16.149], [5.448, 6.964, 12.297], [7.448, 3.324, 8.837], [10.159, 3.912, 10.656], [1.737, 1.59, 7.908], [2.041, 1.184, 15.361], [8.158, 5.497, 5.701], [0.932, 2.723, 5.588], [3.029, 6.828, 5.908], [9.309, 4.916, 9.711], [8.722, 8.499, 11.03], [9.995, 9.21, 8.592], [9.984, 8.356, 9.994], [8.947, 1.628, 15.119], [6.322, 9.556, 6.106], [4.019, 7.942, 6.524], [8.679, 4.283, 8.379], [5.42, 6.085, 9.839], [7.571, 7.345, 10.805], [1.177, 5.092, 6.388], [6.14, 9.698, 7.724], [0.122, 8.522, 5.543], [8.709, 0.734, 18.167], [4.744, 5.787, 8.386], [5.435, 4.437, 5.771], [9.903, 0.354, 8.642], [5.954, 7.312, 10.768], [5.652, 0.36, 5.445], [0.051, 3.935, 6.166], [3.052, 4.78, 10.978], [9.838, 3.474, 7.561], [5.152, 3.567, 9.648], [8.956, 8.503, 7.579], [1.084, 0.868, 10.551], [0.988, 0.462, 16.349], [6.09, 2.445, 8.949], [4.578, 7.365, 7.96], [5.369, 8.294, 5.692], [9.338, 4.465, 5.212], [6.094, 6.472, 13.718], [8.583, 6.984, 5.301], [2.973, 9.179, 6.433], [0.873, 3.314, 9.768], [1.333, 9.26, 6.39], [5.412, 1.902, 7.607], [3.179, 2.206, 10.192], [9.041, 8.372, 5.958], [6.765, 7.742, 14.548], [1.845, 1.586, 6.289], [4.738, 3.044, 14.975], [5.596, 4.886, 7.333], [3.995, 3.485, 10.756], [6.386, 9.911, 9.347], [3.397, 1.702, 5.879], [9.123, 7.891, 12.666], [3.217, 5.222, 8.072], [0.969, 8.95, 7.947], [6.674, 5.241, 5.072], [6.27, 7.863, 23.29], [10.026, 8.104, 15.051], [10.226, 6.125, 23.664], [9.642, 3.87, 17.801], [10.338, 8.066, 19.628], [2.539, 6.27, 16.158], [2.168, 9.621, 23.711], [4.973, 9.612, 23.66], [2.487, 4.366, 21.887], [10.267, 4.377, 21.7], [6.386, 9.85, 16.504], [9.058, 7.974, 18.112], [2.169, 6.115, 23.705], [7.742, 0.867, 21.899], [6.268, 0.864, 23.287], [7.414, 9.617, 23.716], [5.431, 8.24, 16.089], [10.273, 0.868, 21.703], [8.459, 0.702, 13.881], [10.219, 2.628, 23.654], [2.492, 0.866, 21.896], [3.706, 9.753, 20.088], [5.023, 7.858, 21.702], [7.745, 7.871, 21.906], [1.636, 7.627, 14.915], [1.623, 7.564, 18.828], [6.272, 2.439, 19.26], [5.016, 4.363, 21.694], [2.162, 2.62, 23.706], [1.09, 2.493, 19.827], [4.952, 0.877, 19.626], [9.062, 9.631, 20.102], [2.464, 2.742, 18.358], [10.275, 7.882, 21.711], [9.989, 0.388, 15.699], [7.739, 4.372, 21.894], [3.607, 6.115, 22.177], [7.41, 2.617, 23.705], [8.857, 6.121, 22.19], [1.019, 4.369, 23.283], [7.617, 9.492, 18.055], [5.022, 0.859, 21.699], [3.96, 8.031, 17.628], [4.972, 6.108, 23.656], [2.71, 9.44, 18.428], [6.328, 10.033, 19.33], [2.986, 6.243, 18.317], [7.928, 6.098, 18.154], [4.968, 2.616, 23.652], [1.64, 4.774, 18.808], [4.066, 4.419, 17.704], [1.025, 7.871, 23.294], [1.019, 0.87, 23.288], [3.988, 5.888, 19.944], [3.608, 9.616, 22.182], [7.415, 6.114, 23.714], [8.852, 2.621, 22.18], [6.827, 5.822, 19.786], [10.224, 9.629, 23.674], [3.603, 2.617, 22.176], [3.812, 2.746, 19.951], [9.53, 6.035, 19.784], [3.53, 0.888, 18.08], [7.868, 2.675, 18.028], [1.888, 3.666, 16.435], [6.265, 4.365, 23.282], [10.22, 0.874, 19.549], [8.861, 9.621, 22.194], [2.493, 7.868, 21.898], [5.454, 4.446, 19.495], [9.0, 2.708, 19.976], [2.313, 6.998, 13.197], [9.924, 2.876, 14.785], [8.915, 6.547, 14.293], [9.695, 9.633, 13.743], [2.894, 10.428, 14.147], [3.796, 1.257, 13.126], [4.95, 6.015, 14.832], [7.818, 2.12, 16.128], [2.781, 3.898, 13.755], [6.857, 4.406, 17.756], [0.988, 9.825, 19.468], [9.602, 0.902, 10.477], [1.533, 9.442, 16.589], [6.663, 7.452, 17.452], [-0.037, 4.206, 19.684], [0.141, 4.764, 11.93], [3.65, 8.794, 14.905], [0.015, 4.332, 15.968], [0.892, 1.331, 17.708], [1.232, 9.473, 13.668], [1.912, 5.244, 12.518], [3.655, 4.588, 15.663], [9.193, 2.674, 11.129], [7.4, 5.512, 13.521], [0.428, 5.704, 14.458]]}, "run_times": ["melt and quench of 2 cells with the learned potential PET-MAD, 64 runs (168 atoms): 2,210 to 6,397 s each on 4 vCPUs (AMD EPYC, Intel Xeon).", "r²SCAN relaxation, 126 runs (168 atoms): 108 to 1,826 s each on 16 vCPUs (AMD EPYC, Intel Xeon).", "HSE06 single point, 4 runs (168 atoms): 455 to 894 s each on 16 vCPUs (AMD EPYC, Intel Xeon)."]}